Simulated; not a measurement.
{"formula": "LaInO3", "space_group": "Pnma", "property": "relaxed structure and ground state", "method": {"name": "vdW-DF2", "program": "VASP 6.6.1", "in_general": "The crystal is relaxed with density functional theory in VASP, a plane-wave PAW code, using vdW-DF2, a nonlocal van der Waals functional, with spin. DFT starts from a learned potential's guess (PET-MAD or PET-OMat) where that lies near the starting structure, and from the starting structure too where the guess goes far. A few collinear magnetic orders are tried wherever a moment survives, and the relaxation keeps the starting symmetry unless such an order lowers it. All this is at 0 K, for perfectly ordered crystals, without zero-point energy, spin–orbit coupling or a Hubbard U. VASP gives the energies, forces and stresses, and our own optimiser moves the atoms and the cell, with the stress corrected for the finite cutoff."}, "values": {"volume_Å3_per_atom": 15.26, "density_g_per_cm3": 6.57, "formation_energy_eV_per_atom": -2.759, "band_gap_eV": 2.41, "least_direct_gap_eV": 2.41, "magnetic_order": "none"}, "structure": {"cell": {"a": 6.123, "b": 8.481, "c": 5.875}, "sites": [["La", "4c", 0.0552, 0.25, 0.4845], ["In", "4a", 0, 0, 0], ["O", "4c", 0.4491, 0.25, 0.6191], ["O", "8d", 0.1963, 0.5624, 0.6934]], "relaxed_in": "vdW-DF2", "starting_structure": "a measured one from the Crystallography Open Database", "before_relaxation": {"space_group": "Pnma", "cell": {"a": 5.94, "b": 8.216, "c": 5.723}, "sites": [["La", "4c", 0.0551, 0.25, 0.4831], ["In", "4a", 0, 0, 0], ["O", "4c", 0.471, 0.25, 0.615], ["O", "8d", 0.209, 0.5623, 0.692]]}}, "measured": ["Measured at 295 K: a = 5.940 Å, b = 8.216 Å and c = 5.723 Å (Park et al., Acta Crystallographica C, 2003; COD 2013696). The relaxed volume is 9.2% larger. In the measured cell, the relaxed fractional coordinates put every atom within 0.14 Å of its measured place."], "notes_on_the_results": {"notes": ["Relaxed LaInO₃: space group Pnma, 20 atoms in the primitive cell, 15.26 Å³ per atom, 6.57 g/cm³", "Neighbours: La has 8 O at 2.42 to 3.04 Å [1 more O at 3.61 Å]. In has 6 O (2 at 2.23, 2 at 2.24 and 2 at 2.25 Å) [InO₆ octahedron]. O1 has 2 In at 2.25 Å and 2 La at 2.42 and 2.54 Å. O2 has 2 In at 2.23 and 2.24 Å and 3 La (1 at 2.45, 1 at 2.79 and 1 at 3.04 Å). The shortest La–In distance is 3.45 Å.", "Formation energy: −2.759 eV per atom, from double hcp La (space group P6_3/mmc), tetragonal In (space group I4/mmm) and O₂ molecules.", "Magnetism: no moments survive from a start with parallel spins.", "Band gap (vdW-DF2): 2.41 eV, direct, at Γ."]}, "run_times": {"this_calculation": ["VASP, vdW-DF2 single point, 2 runs (20 atoms): 2.2 min (3×3×3 k-mesh, spin-polarised, light settings) and 4.7 min (72 k-points) on 32 vCPUs.", "The learned potential PET-OMat, finite-difference Hessian to precondition DFT's relaxation (20 atoms): 10 s on 4 vCPUs (Intel Xeon).", "VASP, vdW-DF2 relaxation (20 atoms, 3×3×3 k-mesh, 6 steps): 6.5 min on 32 vCPUs (Intel Xeon).", "VASP, vdW-DF2 single point with band energies (20 atoms, 36 k-points, bands at 76 k-points): 9.1 min on 32 vCPUs (Intel Xeon).", "Together these used 12 vCPU-hours."]}}